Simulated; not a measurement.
{"formula": "Ti4Ta2Nb2W", "space_group": "P-1", "property": "plasma frequency and Fermi velocity", "method": {"name": "r²SCAN", "program": "The DFT code and BoltzTraP2 26.3.1", "known_error": "In our tests on 28 metals, its plasma frequencies missed the measured ones by 13% in the median and were mostly too high, most of all in the magnets Fe and FeSn, at 1.7 and 2.6 times the measured."}, "notes": ["BoltzTraP2 interpolated the bands from 15626 irreducible k-points. The sums over the Fermi surface are at 300 K, without spin–orbit coupling. The plasma frequency is Drude's, unscreened. All electrons are taken to have one mean free path λ, which isn't calculated. Correlations that make electrons heavier are left out."], "structure": {"cell": {"a": 5.401, "b": 5.414, "c": 5.395, "alpha": 95.24, "beta": 94.46, "gamma": 94.45}, "sites": [["Ti", "2i", 0.2212, 0.8942, 0.5831], ["Ti", "2i", 0.422, 0.7748, 0.1019], ["Ta", "2i", 0.1023, 0.4241, 0.7746], ["Nb", "2i", 0.3281, 0.327, 0.3312], ["W", "1a", 0, 0, 0]], "relaxed_in": "r²SCAN", "starting_structure": "a calculated one from the Alexandria database"}, "values": {"plasma_frequency_eV": 4.01, "rms_fermi_velocity_1e5_m_per_s": 2.81, "resistivity_times_mean_free_path_1e-16_ohm_m2": 9.32, "lowest_plasma_frequency_eV": 3.79, "highest_plasma_frequency_eV": 4.34, "resistivity_times_mean_free_path_along_best_axis_1e-16_ohm_m2": 8.05, "resistivity_times_mean_free_path_along_worst_axis_1e-16_ohm_m2": 10.4}, "ground_state": {"method": "r²SCAN", "program": "dft", "energy_above_hull_meV_per_atom": 54, "magnetic_order": "none"}, "notes_on_the_results": {"notes": ["The plasma frequency is 4.34 eV at 12° from [111], 3.89 at 7° from [1−11] and 3.79 at 4° from [10−1], with a root mean square of 4.01. On their own k-mesh, these sums have 1.36 states per eV and atom at the Fermi level.", "The resistivity times λ is 8.05 × 10⁻¹⁶ Ω m² at 16° from [111], 9.82 at 3° from [1−11] and 10.4 at 3° from [10−1], with a harmonic mean of 9.32."]}, "run_times": {"this_property": ["r²SCAN single point with band energies, 23 runs (9 atoms, 320 k-points): from 18 s (bands at 266 k-points) to 35 s (bands at 1,420 k-points) on 16 vCPUs (AMD EPYC), summing to 11 min.", "BoltzTraP2, band interpolation and Boltzmann transport, 3 runs (9 atoms): from 5 s (9 bands, 266 irreducible k-points) to 22 s (10 bands, 1,982 irreducible k-points) on 4 vCPUs (AMD EPYC), summing to 32 s.", "BoltzTraP2, band interpolation and Boltzmann transport, 2 runs (9 atoms, 10 bands): 2.0 min (5,380 irreducible k-points) and 8.8 min (15,626 irreducible k-points) on 32 vCPUs (AMD EPYC).", "Together these used 8.6 vCPU-hours."]}}